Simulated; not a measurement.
{"formula": "Cs3PuO4(OH)2·H2O", "space_group": "P2_1/c", "property": "effective masses", "method": {"name": "r²SCAN without spin–orbit coupling or phonons, as the bare bands' conductivity masses, averaged over each edge's carriers at 300 K", "program": "The DFT code and BoltzTraP2 26.3.1"}, "notes": ["A carrier's mass is the harmonic mean over directions.", "The distance to the next band is the least at one k-point, among the states within 0.1 eV of the edge.", "A density-of-states mass is that of one band with both spins which would hold as many carriers.", "The moments are held in their order, which a real crystal may have lost at 300 K. Another order, even of nearly the same energy, can halve or double a heavy mass.", "Values are capped at 50 mₑ. A heavier mass is only rough, and the interpolation's noise can make it far too light.", "In reality an actinide's 5f bands are much changed by spin–orbit coupling and by correlation, which are left out, so the figures for any edge that is made of them are only a rough guide.", "Coordinates of k are in the reciprocal axes of the conventional cell.", "The remaining notes are on the crystal's structure and ground state.", "A partly filled 5f shell has several states in r²SCAN, and a calculation can end in one that is up to 0.1 eV per atom above the lowest, with another gap and another ranking of the magnetic orders.", "r²SCAN puts the filled 5f levels of plutonium too high and the empty ones too low, so the real gap may be much wider than r²SCAN's, as it was by 1.5 to 2 eV in our tests of three dioxides.", "With spin–orbit coupling a gap in r²SCAN is usually too narrow, so it needn't be nearer the real one than the gap without.", "r²SCAN can choose the wrong magnetic order, or give one to a crystal that really has none."], "caution": "Some of these results are doubtful; see the notes after them.", "structure": {"cell": {"a": 6.738, "b": 11.729, "c": 14.09, "beta": 117.4}, "sites": [["Cs", "4e", 0.0218, 0.2203, 0.2474], ["Cs", "4e", 0.257, 0.6226, 0.0545], ["Cs", "4e", 0.4581, 0.5398, 0.6294], ["Pu", "4e", 0.3811, 0.2045, 0.5933], ["O", "4e", 0.0401, 0.018, 0.8639], ["O", "4e", 0.0728, 0.1694, 0.0087], ["O", "4e", 0.2134, 0.1147, 0.6399], ["O", "4e", 0.2771, 0.1177, 0.4674], ["O", "4e", 0.3146, 0.5762, 0.8213], ["O", "4e", 0.4528, 0.7042, 0.453], ["O", "4e", 0.4882, 0.2117, 0.2206], ["H", "4e", 0.0409, 0.1196, 0.0548], ["H", "4e", 0.0546, 0.0781, 0.9175], ["H", "4e", 0.0909, 0.5408, 0.7043], ["H", "4e", 0.3061, 0.5192, 0.8688]], "relaxed_in": "r²SCAN", "starting_structure": "a calculated one from the Materials Project"}, "values": {"electron_mass_mₑ": "over 50", "electron_masses_by_direction_mₑ": {"at 2° from a": "over 50", "along b": "over 50", "at 2° from the normal to the ab plane": "over 50"}, "electron_density_of_states_mass_mₑ": 16, "effective_density_of_conduction_states_at_300_K_per_cm3": 1.7e+21, "conduction_bottom_at": "zone-boundary point k = (0.5, 0, 0)", "distance_to_the_next_conduction_band_of_its_spin_eV": 0.0, "distance_to_the_conduction_bottom_of_the_other_spin_eV": 0.07, "hole_mass_mₑ": "over 50", "hole_masses_by_direction_mₑ": {"along a": "over 50", "along b": "over 50", "normal to the ab plane": "over 50"}, "hole_density_of_states_mass_mₑ": 27, "effective_density_of_valence_states_at_300_K_per_cm3": 3.6e+21, "valence_top_at": "zone-boundary point k = (0.5, 0, 0)", "distance_to_the_next_valence_band_of_its_spin_eV": 0.0, "distance_to_the_valence_top_of_the_other_spin_eV": 0.03}, "ground_state": {"method": "r²SCAN", "program": "dft", "energy_above_hull_meV_per_atom": 0, "magnetic_order": "ferromagnetic", "kind_of_order_is_decided_in_this_method": false}, "notes_on_the_results": {"notes": ["Electrons, whose edge lies at the zone-boundary point k = (0.5, 0, 0): 80 mₑ at 2° from a, 200 along b and 350 at 2° from the normal to the ab plane, with a harmonic mean of 150. Their density-of-states mass, that of one band with both spins which would hold as many carriers as all their valleys do, is 16.3 mₑ. At the edge's own wavevector, the next band of its spin lies 0.02 eV higher. Among the states within 0.1 eV of the edge, that vertical distance falls to zero. The other spin's edge lies about 0.07 eV higher.", "Holes, whose edge lies at the zone-boundary point k = (0.5, 0, 0): 300 mₑ along a, 500 along b and 2900 normal to the ab plane, with a harmonic mean of 530. Their density-of-states mass, that of one band with both spins which would hold as many carriers as all their valleys do, is 27.3 mₑ. Four bands of one spin meet at the edge, to within 5 meV. The other spin's edge lies about 0.03 eV lower.", "HSE06 puts a band edge in another valley, so the masses may differ from these.", "The remaining notes are on the crystal's structure and ground state.", "The ground state's moments on plutonium are the spins alone, without the orbital moments that spin–orbit coupling brings. The real moments on plutonium, and their order, may be quite different, or they may vanish.", "The magnetic order is undecided, since the lowest states are too close to rank with confidence.", "The ground state's band edges weren't searched for again with spin–orbit coupling, so its gap with that may be too wide."], "on_the_method": {"known_error": "We have no test on magnets or on bands as narrow as its electrons' and holes', whose masses depend strongly on the functional, and whose real carriers often hop as small polarons."}}, "run_times": {"this_property": ["r²SCAN single point with band energies, 7 runs (60 atoms, 54 k-points, spin-polarised): from 3.1 min (bands at 1 k-point) to 9.8 min (bands at 160 k-points) on 16 vCPUs (AMD EPYC), summing to 45 min.", "BoltzTraP2, band interpolation and Boltzmann transport (60 atoms, 52 bands, 32 irreducible k-points): 6 s on 4 vCPUs (AMD EPYC).", "Together these used 12 vCPU-hours."]}}